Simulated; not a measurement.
{"property": "adsorption energy", "adsorbate": "SiH2(NEt2)2", "adsorbate_name": "bis(diethylamino)silane", "adsorbate_formula": "C8H22N2Si", "surface": "a free monolayer of WS₂", "series": ["Adsorption of the disubstituted silanes, SiH2X2, on a free monolayer of WS₂, changing the group X", "Adsorption of SiH2(NEt2)2 on layered materials, changing the material"], "definition": "The energy of the slab with one adsorbate, less those of the relaxed clean slab and the free adsorbate, so that a negative one means binding. It has no zero-point, thermal or spin–orbit term.", "method": "Plane-wave PAW DFT, with a dipole correction and Gaussian smearing of 0.01 eV, extrapolated to none. r²SCAN+rVV10 relaxed the slabs at a cutoff of 570 eV with a shifted 2×2 mesh. rev-vdW-DF2, RPBE-D3, HSE06-D3 and ωB97M-V are self-consistent single points on those structures, at 510 eV (570 for ωB97M-V). D3 is the dftd3 library's, with zero damping for RPBE and Becke–Johnson damping for HSE06. The free adsorbate is in a box, at Γ, relaxed from a conformer that the learned potential OrbMol chose. The DFT code's cutoffs are the middle of a smooth edge, and its single points have its search for lower electronic states. The slab's runs have no spin, and that with the adsorbate was tested for a magnetic state.", "slab": "The sheet has the bulk crystal's lattice, and one atom is held so that it can't drift. Its cell has 32 S and 16 W, and one adsorbate on one side, which is 0.72 per nm².", "search": "The learned potential PET-MAD with D3 and another learned potential proposed poses from 240 starts and 48 further moves. DFT took a few steps in 10 trials, and went on to relax 4. The search was for the whole molecule, and didn't look for its reactions, whose products may lie much lower. Starts were put in contact, so a barrier may lie between the gas and a structure here.", "known_errors": "Against 9 measured energies of hydrocarbons, N₂ and CO on graphite or graphene, r²SCAN+rVV10 passed our check. It missed them by 0.01 eV on average (3% of their mean), and changes between like cases by 0.02 eV (7%). The other methods' errors in the energies were 6% in rev-vdW-DF2 and 6% in RPBE-D3. None of those adsorbates had Si, so this case counts as unchecked. In 76 adsorptions of molecules on silicon and, less often, its oxide and nitride, mostly weak ones, the mean differences from our values corrected to CCSD(T) were 8% (0.05 eV) for r²SCAN+rVV10, 10% for rev-vdW-DF2, 12% for ωB97M-V, 15% for RPBE-D3 and 17% for HSE06-D3. In 70 random cases, two searches that were at least as thorough as this one differed by over 0.05 eV in five (by up to 1.2 eV, or about 50%), and in a sixth only one of them found a minimum with the molecule whole. So a lower structure is missed in a few per cent or more. In 25 cases, 1.3 to 2 times the area moved the energy by 0.02 eV on average (1%), and 0.19 at most. In 27 cases on nine crystalline faces, a slab half as thick again moved it by 0.01 eV on average (1%) and 0.08 at most, but on rutile TiO₂(110) the thickness moved it by up to 0.3 eV (12%).", "adsorption_energy_eV": {"r²SCAN+rVV10": -0.68, "rev-vdW-DF2": -0.66, "RPBE-D3": -0.79, "HSE06-D3": -1.01, "ωB97M-V": -0.85}, "agreement": "The 5 functionals agree on the sign. They span 0.35 eV, or 51% of r²SCAN+rVV10's value.", "log10_of_the_desorption_rate_per_s": {"about": "Only an estimate, which takes the binding energy for the barrier. Its prefactor of 1e16 per second is assumed, and could be off by two or three powers of ten. Each 0.1 eV of error in the energy is about another, and r²SCAN+rVV10 mostly binds too strongly, so the true rate is probably higher, and may lie outside the range. A reaction may come first.", "150 °C": {"r²SCAN+rVV10": 8, "range_over_the_functionals": [4, 8]}, "300 °C": {"r²SCAN+rVV10": 10, "range_over_the_functionals": [7, 10]}}, "in_r²SCAN+rVV10": {"geometry": {"about": "A bond here is a distance within 0.4 Å of the sum of two covalent radii, or 0.3 Å with H.", "binding": "No atom of it is within bonding distance of the surface, and it has no ordinary hydrogen bond.", "pair_that_comes_nearest_to_a_bond_ang": {"adsorbate H to surface S": 2.85}, "height_of_its_lowest_C_over_the_outermost_S_ang": 3.23, "its_most_changed_bonds_free_and_adsorbed_ang": {"Si–N": [[1.711, 1.73], [1.713, 1.718]]}, "largest_move_in_the_slab_but_for_H_ang": {"S": 0.01}, "shortest_distance_to_its_periodic_images_ang": 4.74}, "parts_of_the_energy_eV": {"straining_the_slab": 0.0, "straining_the_adsorbate": 0.07, "between_its_periodic_images_without_the_slab": -0.01, "joining_the_two_in_those_shapes": -0.74}, "rVV10's_term_within_the_whole_eV": -0.6, "bader_charges_e": {"net_on_the_adsorbate's_atoms": 0.01}, "dipole_of_the_free_adsorbate_debye": 1.08, "shift_of_the_vacuum_level_on_adsorption_eV": 0.16, "structure": {"about": "In Å, from the slab's nearest atom, with z along the outward normal.", "cell_ang": [[12.682, 0.0, 0.0], [-6.341, 10.983, 0.0], [0.0, 0.0, 27.0]], "adsorbate": ["Si -1.76 2.87 5.14", "H -0.87 3.34 6.23", "H -3.07 2.41 5.67", "C -4.20 5.53 3.53", "C -3.51 4.17 3.45", "N -2.19 4.15 4.07", "C -1.16 4.76 3.24", "C 0.08 5.19 4.00", "H -4.37 5.81 4.57", "H -3.60 6.31 3.06", "H -5.16 5.50 3.01", "H -4.14 3.43 3.94", "H -3.43 3.86 2.39", "H -0.87 4.07 2.42", "H -1.59 5.64 2.74", "H 0.58 4.35 4.47", "H -0.18 5.90 4.79", "H 0.79 5.67 3.32", "C 1.40 1.48 3.46", "C 0.50 1.25 4.66", "N -0.90 1.56 4.42", "C -1.56 0.83 3.34", "C -1.49 -0.68 3.49", "H 1.32 2.51 3.10", "H 1.14 0.82 2.62", "H 2.44 1.28 3.71", "H 0.61 0.21 5.00", "H 0.83 1.88 5.49", "H -2.61 1.14 3.32", "H -1.14 1.12 2.36", "H -0.47 -1.06 3.39", "H -1.87 -1.00 4.46", "H -2.09 -1.16 2.71"], "nearest_atoms_of_the_slab": ["S 0.00 0.00 0.00", "S -1.59 2.75 0.00", "S -3.17 5.50 0.00", "S 0.00 5.50 0.00", "S -4.76 2.75 0.00", "S 1.58 2.75 0.00", "S -3.17 0.00 0.00", "S -1.58 -2.75 0.00", "S -6.34 5.49 0.00", "S 3.17 0.00 0.01", "S -1.58 8.24 0.01", "S -4.76 8.24 0.01"]}}, "orbital_levels_from_the_vacuum_eV": {"about": "A thin slab's edges differ from a thick crystal's, and may be those of either face. An empty level within 1.2 eV of the vacuum is left out.", "r²SCAN+rVV10": {"clean_slab_over_the_whole_zone": {"highest_filled": -5.95, "lowest_empty": -3.98}, "free_adsorbate": {"highest_filled": -4.99}, "clean_slab_on_the_mesh": {"highest_filled": -6.01, "lowest_empty": -3.9}, "with_the_adsorbate_on_the_mesh": {"highest_filled": -5.14, "lowest_empty": -4.06, "shares_of_those_on_the_adsorbate": [0.98, 0.0]}}, "HSE06": {"clean_slab_over_the_whole_zone": {"highest_filled": -6.12, "lowest_empty": -3.79}, "free_adsorbate": {"highest_filled": -5.65}, "clean_slab_on_the_mesh": {"highest_filled": -6.19, "lowest_empty": -3.69}, "with_the_adsorbate_on_the_mesh": {"highest_filled": -5.75, "lowest_empty": -3.92, "shares_of_those_on_the_adsorbate": [0.99, 0.0]}}}, "runs_below": "They are those on the slab with its adsorbate, and any that ran out of memory. The references' had like inputs, and are left out with their warnings. The first steps were stopped after six on purpose, which the DFT code can call a failure.", "run_times": ["relaxations with a learned potential, and not DFT (81 atoms): 41 s on one shared H100.", "search for poses with the learned potential PET-MAD-S 1.6.0 and D3 (81 atoms): 819 s on 16 vCPUs (AMD EPYC).", "r²SCAN+rVV10 first steps from several poses in the DFT code, 3 runs (81 atoms): 341 to 1,427 s each on 8 vCPUs (AMD EPYC, Intel Xeon).", "r²SCAN+rVV10 relaxation, 3 runs (81 atoms): 72 to 810 s each on 8 vCPUs (AMD EPYC, Intel Xeon).", "r²SCAN+rVV10 single point, 2 runs (81 atoms): 572 to 683 s each on 8 vCPUs (Intel Xeon).", "rev-vdW-DF2 and RPBE single points (81 atoms): 66 s on 8 vCPUs (AMD EPYC).", "HSE06 single point (81 atoms): 884 s on 8 vCPUs (AMD EPYC).", "run in the DFT code that needed more memory: 1,065 s on 8 vCPUs (AMD EPYC).", "ωB97M-V single point (81 atoms): 3,736 s on 16 vCPUs (Intel Xeon)."]}